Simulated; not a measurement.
{"material": "amorphous Zr₆₄Si₃₆ oxide", "family": "amorphous high-κ oxides", "design": {"base": "Zr", "second": "Si", "second_percent": 36, "third": null, "third_percent": 0, "fourth": null, "fourth_percent": 0, "nitrogen": 0}, "nominal_atomic_percent": {"O": 66.67, "Si": 12.0, "Zr": 21.33}, "method": "One cell of this glass, which learned potentials quenched from the melt and DFT then relaxed. One cell's values scatter about the glass's. Springs kept the hot anions from pairing. So fast a quench leaves more disorder than a real glass has, and the composition may really crystallise or unmix. VASP then calculated the cells in r²SCAN+rVV10 at one k-point, without spin. A cell counts as relaxed if no force is over 0.15 eV/Å. A learned potential proposes how the ions follow a strain or a field, and directions in which it slides are pinned. That can leave one cell's modulus a fifth too high. The moduli are Voigt's averages, an upper bound. Neighbours are counted within 1.32 times the cation's usual distance to its three nearest anions, and their means are over the cations. The mean bond length averages each kind of bond's median. The formation energy is from the elements' crystals and molecules, whose runs had their own cutoff and k-meshes, with no correction. The electrons' responses are plain r²SCAN's. The spectrum is of independent electrons on a finer mesh, with the empty bands raised by HSE06's shift. Tauc's line is fitted where α is 30,000 to 200,000 per cm, and no gap is given where it ends well below the cells' lowest transitions. The index is at 633 nm, from ε∞ in a finite field, with that spectrum's dispersion.", "check_against_measurements": {"summary": "Against measurements on dense films and bulk glasses of oxides and oxynitrides, this method's mean error, and its root-mean-square error in a change, were: density 1% low and 5% (45 cases); Young's modulus 18% low and 21% (29 cases); index 1% high and 3% (34 cases); dielectric constant κ 3% low and 37% (76 cases); Tauc gap 13% low and 23% (31 cases, and 1 with no value). Over amorphous materials of all sorts, they were 1% high and 2% for 50 bond lengths, and 1% high and 13% for 53 coordination numbers. No formation energy or thermal conductivity was compared.", "properties": {"density": {"bar": "met", "least_change_taken_as_resolved": "12%"}, "Young's modulus": {"bar": "missed, with an error in a change of 21% (23% among films), against a bar of 11% and 64% for predicting no change", "least_change_taken_as_resolved": "26%"}, "refractive index": {"bar": "missed, with an error in a change of 4.1% among films, against a bar of 3.5% and 19% for predicting no change", "least_change_taken_as_resolved": "7%"}, "dielectric constant κ": {"bar": "missed, with an error in a change of 37% (45% among films), against a bar of 15% and 90% for predicting no change", "least_change_taken_as_resolved": "57%"}, "Tauc gap": {"bar": "missed, with an error in a change of 23%, against a bar of 9% and 39% for predicting no change", "least_change_taken_as_resolved": "26%"}, "mean bond length": {"bar": "missed, with an error in a change of 2.7% among films, against a bar of 2% and 22% for predicting no change", "least_change_taken_as_resolved": "4%"}, "mean coordination number": {"bar": "missed, with an error in a change of 13% (15% among films), against a bar of 10% and 69% for predicting no change", "least_change_taken_as_resolved": "17%"}}}, "known_limit": "In the comparison with measurements, five of nine films with much La or Zr had a calculated κ of 1.6 to 1.8 times the measured one, though two of LaLuO₃ had a third too little. So a rise in κ that comes from adding either may not be real.", "atoms_in_the_cell": {"O": 66, "Si": 12, "Zr": 21}, "density_g_per_cm3": 4.337, "youngs_modulus_gpa": 114.097, "mean_coordination": 5.485, "mean_bond_length_angstrom": 2.002, "formation_energy_ev_per_atom": -3.381, "bulk_modulus_gpa": 91.373, "shear_modulus_gpa": 44.159, "failures": [], "structure_from_the_learned_potential": {"cubic_cell_side_angstrom": 10.849, "positions_angstrom": {"O": [[10.143, 5.435, 2.758], [10.236, 7.75, 3.925], [10.495, 8.008, 6.529], [2.86, 4.3, 7.089], [1.841, 9.674, 1.841], [3.08, 8.945, 4.376], [4.705, 6.984, 5.904], [4.984, 9.098, 0.223], [9.926, 1.18, 4.988], [7.072, 2.311, 1.0], [9.278, 9.001, 9.096], [3.964, 3.998, 0.947], [8.87, 6.344, 9.194], [7.705, 7.861, 1.674], [7.202, 4.821, 2.554], [6.096, 10.379, 8.983], [0.683, 10.245, 4.315], [0.127, 5.054, 8.204], [7.234, 5.758, 5.695], [0.745, 0.387, 8.601], [5.76, 9.976, 3.002], [3.64, 5.094, 9.441], [1.597, 7.48, 8.416], [4.964, 2.328, 6.418], [0.668, 3.954, 4.499], [8.028, 0.79, 2.89], [3.03, 10.178, 9.759], [2.596, 1.245, 5.173], [7.019, 7.867, 4.176], [2.102, 6.443, 5.893], [0.414, 9.333, 10.45], [4.949, 4.629, 4.96], [3.838, 1.288, 2.787], [1.607, 6.738, 3.404], [7.028, 8.072, 9.814], [8.928, 1.146, 9.538], [4.619, 6.916, 3.229], [5.826, 4.001, 9.96], [10.006, 10.522, 6.92], [0.266, 7.481, 1.334], [1.09, 3.931, 1.742], [2.087, 1.871, 10.522], [7.591, 0.673, 6.383], [9.679, 5.552, 5.754], [7.261, 10.304, 0.527], [0.521, 2.556, 7.266], [4.202, 7.916, 8.832], [1.284, 1.423, 2.686], [9.645, 9.87, 1.944], [5.362, 6.207, 0.507], [9.419, 3.746, 9.87], [8.099, 3.388, 5.065], [8.647, 9.649, 4.836], [10.484, 1.065, 0.584], [8.452, 4.243, 7.614], [5.466, 5.183, 7.524], [9.776, 2.856, 2.747], [3.123, 3.88, 3.496], [4.458, 1.116, 0.327], [1.67, 9.666, 6.676], [7.827, 7.85, 7.241], [6.446, 2.261, 8.422], [3.844, 1.533, 8.59], [5.163, 10.106, 5.953], [2.606, 7.897, 0.133], [5.911, 2.21, 3.513]], "Si": [[3.354, 0.906, 9.99], [8.23, 7.788, 8.795], [0.063, 4.012, 2.987], [8.948, 0.105, 5.789], [4.693, 4.92, 10.707], [8.397, 4.601, 6.026], [3.702, 8.725, 10.128], [9.477, 4.93, 8.727], [6.345, 9.459, 10.27], [5.638, 5.638, 6.021], [1.291, 8.612, 0.766], [0.099, 6.824, 2.782]], "Zr": [[6.37, 6.536, 2.179], [0.926, 4.389, 6.48], [2.47, 10.698, 3.436], [1.137, 8.292, 5.169], [8.745, 7.515, 5.513], [3.173, 6.482, 7.882], [3.28, 5.805, 4.176], [0.882, 0.74, 6.3], [4.64, 3.437, 8.195], [5.79, 0.908, 1.873], [5.856, 0.586, 7.295], [7.804, 9.445, 2.873], [7.738, 3.016, 3.128], [7.565, 2.706, 9.958], [5.095, 8.711, 4.635], [0.424, 9.103, 8.235], [4.196, 2.545, 4.592], [10.26, 0.754, 2.892], [0.071, 1.914, 9.58], [2.629, 2.718, 1.621], [9.4, 10.331, 10.807]]}}, "structure_relaxed_by_dft": {"cubic_cell_side_angstrom": 10.821, "positions_angstrom": {"O": [[10.09, 5.417, 2.745], [10.177, 7.746, 3.9], [10.463, 7.977, 6.519], [2.859, 4.284, 7.069], [1.829, 9.646, 1.835], [3.067, 8.914, 4.363], [4.708, 6.981, 5.899], [4.957, 9.075, 0.252], [9.9, 1.178, 4.976], [7.056, 2.296, 1.004], [9.237, 8.975, 9.076], [3.982, 3.98, 0.951], [8.84, 6.329, 9.193], [7.718, 7.837, 1.658], [7.174, 4.798, 2.548], [6.061, 10.332, 8.963], [0.674, 10.212, 4.295], [0.15, 5.067, 8.189], [7.232, 5.734, 5.679], [0.769, 0.401, 8.559], [5.755, 9.933, 2.998], [3.628, 5.076, 9.42], [1.609, 7.483, 8.393], [4.966, 2.34, 6.405], [0.679, 3.946, 4.47], [8.015, 0.771, 2.88], [3.007, 10.133, 9.735], [2.595, 1.239, 5.159], [6.997, 7.818, 4.146], [2.098, 6.424, 5.876], [0.419, 9.327, 10.41], [4.928, 4.625, 4.947], [3.832, 1.281, 2.768], [1.576, 6.722, 3.388], [6.985, 8.031, 9.806], [8.922, 1.155, 9.507], [4.6, 6.9, 3.216], [5.835, 4.016, 9.938], [9.979, 10.489, 6.912], [0.238, 7.46, 1.31], [1.085, 3.935, 1.714], [2.079, 1.865, 10.485], [7.56, 0.683, 6.376], [9.678, 5.525, 5.747], [7.237, 10.277, 0.527], [0.503, 2.57, 7.252], [4.216, 7.884, 8.817], [1.296, 1.437, 2.69], [9.631, 9.837, 1.931], [5.33, 6.226, 0.51], [9.423, 3.742, 9.862], [8.09, 3.363, 5.054], [8.601, 9.621, 4.845], [10.467, 1.066, 0.588], [8.442, 4.235, 7.611], [5.464, 5.174, 7.513], [9.755, 2.836, 2.735], [3.113, 3.867, 3.478], [4.448, 1.1, 0.309], [1.666, 9.645, 6.645], [7.777, 7.821, 7.228], [6.425, 2.245, 8.415], [3.834, 1.51, 8.547], [5.13, 10.096, 5.924], [2.595, 7.85, 0.145], [5.898, 2.182, 3.512]], "Si": [[3.338, 0.891, 9.951], [8.187, 7.763, 8.784], [0.059, 4.002, 2.965], [8.918, 0.114, 5.786], [4.687, 4.924, 10.683], [8.391, 4.573, 6.015], [3.689, 8.684, 10.11], [9.475, 4.929, 8.723], [6.315, 9.424, 10.257], [5.631, 5.627, 6.006], [1.278, 8.586, 0.755], [0.067, 6.812, 2.762]], "Zr": [[6.367, 6.527, 2.177], [0.923, 4.401, 6.451], [2.471, 10.674, 3.426], [1.127, 8.277, 5.151], [8.712, 7.489, 5.508], [3.176, 6.468, 7.86], [3.257, 5.791, 4.144], [0.874, 0.753, 6.287], [4.629, 3.434, 8.175], [5.773, 0.881, 1.86], [5.818, 0.583, 7.287], [7.81, 9.407, 2.872], [7.713, 2.99, 3.113], [7.548, 2.71, 9.935], [5.081, 8.683, 4.619], [0.42, 9.092, 8.215], [4.188, 2.541, 4.587], [10.248, 0.746, 2.869], [0.084, 1.932, 9.537], [2.624, 2.716, 1.614], [9.372, 10.314, 10.773]]}}, "run_times": ["melt and quench on the learned potential PET-MAD-S 1.6 (with VASP's single points, to correct its pressure), 6 runs (99 to 102 atoms): 3,391 to 7,333 s each on 4 vCPUs (AMD EPYC, Intel Xeon).", "r²SCAN+rVV10 relaxation in VASP, 6 runs (99 to 102 atoms): 385 to 1,460 s each on 16 vCPUs (AMD EPYC).", "r²SCAN response to a field in VASP, 4 runs (99 to 102 atoms): 838 to 2,083 s each on 16 vCPUs (AMD EPYC, Intel Xeon).", "r²SCAN+rVV10 force constants in VASP, 4 runs (99 to 102 atoms): 378 to 814 s each on 16 vCPUs (AMD EPYC, Intel Xeon).", "r²SCAN+rVV10 elastic constants in VASP, 6 runs (99 to 102 atoms): 759 to 1,313 s each on 16 vCPUs (AMD EPYC).", "HSE06 levels in VASP, 4 runs (99 to 102 atoms): 153 to 330 s each on 16 vCPUs (AMD EPYC, Intel Xeon).", "r²SCAN optical spectrum in VASP, 4 runs (99 to 102 atoms): 427 to 929 s each on 16 vCPUs (AMD EPYC, Intel Xeon)."]}